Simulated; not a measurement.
{"formula": "Ca3Al3N5", "space_group": "P-1", "property": "band gap under pressure", "method": {"name": "r²SCAN, from cells of slightly less and more volume with the shape and atoms relaxed, at 0 K", "program": "dft", "known_error": "In our tests of r²SCAN on nine mostly stiff crystals without moments, the gap's dE/d ln V was on average 1.0 eV from the measured one and its dE/dP 7 meV per GPa, though a soft crystal's error per GPa can be many times that."}, "notes": ["The remaining notes are on the crystal's structure and ground state.", "The gap in r²SCAN is typically 20 to 30% too narrow, by our tests."], "structure": {"cell": {"a": 5.626, "b": 6.91, "c": 8.286, "alpha": 108.28, "beta": 104.55, "gamma": 95.87}, "sites": [["Ca", "2i", 0.163, 0.1416, 0.2009], ["Ca", "2i", 0.1664, 0.3619, 0.8833], ["Ca", "2i", 0.3107, 0.9234, 0.6066], ["Al", "2i", 0.2057, 0.4532, 0.571], ["Al", "2i", 0.3746, 0.6231, 0.2898], ["Al", "2i", 0.4062, 0.8143, 0.9693], ["N", "2i", 0.113, 0.563, 0.3859], ["N", "2i", 0.2472, 0.7237, 0.1097], ["N", "2i", 0.2628, 0.022, 0.8978], ["N", "2i", 0.3365, 0.2094, 0.517], ["N", "2i", 0.4646, 0.6037, 0.7852]], "relaxed_in": "r²SCAN", "starting_structure": "a calculated one from the Materials Project"}, "values": {"gap_slope_with_pressure_meV_per_GPa": 47.4, "gap_slope_with_log_volume_eV": -5.69, "least_direct_gap_slope_with_log_volume_eV": -5.95, "hydrostatic_bulk_modulus_GPa": 120}, "ground_state": {"method": "r²SCAN", "program": "dft", "energy_above_hull_meV_per_atom": 0, "band_gap_eV": 3.18, "magnetic_order": "none"}, "notes_on_the_results": {"notes": ["With 2% less and more volume (steps of 0.02 in ln V), and the shape and atoms relaxed, the pressure changes by +2.50 and −2.31 GPa, which is a bulk modulus of 120 GPa. Each 1% of volume changes a by 0.28%, b by 0.31% and c by 0.34%, and the angles too.", "The r²SCAN gap changes by +113 meV when squeezed and by −115 meV when stretched, so dE/d ln V is −5.69 eV and dE/dP is 47.4 meV per GPa.", "The least direct gap changes by +117 meV when squeezed and by −121 meV when stretched, so its dE/d ln V is −5.95 eV and its dE/dP is 49.5 meV per GPa."]}, "run_times": {"this_property": ["r²SCAN relaxation in a fixed cell, 9 runs (22 atoms, 175 k-points): from 22 s (3 steps) to 43 s (5 steps) on 16 vCPUs (AMD EPYC), summing to 5.0 min.", "r²SCAN single point with band energies, 3 runs (22 atoms, 36 k-points): from 10 s (bands at 66 k-points) to 13 s (bands at 70 k-points) on 16 vCPUs (AMD EPYC), summing to 34 s.", "Together these used 90 vCPU-minutes."]}}